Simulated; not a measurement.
{"formula": "FeGe2", "space_group": "P4_2/mnm", "property": "magnetic ground state among collinear orders", "method": {"name": "r²SCAN", "program": "dft", "known_error": "On metals of V to Ni other than oxides and halides in our tests, it told rightly whether a magnet has a net moment or is an antiferromagnet in 82 of 96, made strong magnets' net moments 14% too large on average, and gave moments to 13 of 22 that have no magnetic order. Its competing phases and elements may have used any of our builds. Put on one zero, their energies agreed within 0.13 meV per atom in nine of ten, but about one magnetic run in fifty ended in another state."}, "notes": ["The moments are spins alone, and a site's is that within a sphere whose radius is about 0.4 of its atom's shortest bond.", "r²SCAN puts the magnetic metals Cr, Fe and Co too low in energy beside many of their compounds, so one that has been made can seem unstable, most of all where that element is among its competing phases.", "Plain r²SCAN's moments in the antiferromagnetic metals that we tested were about right where the measured ones are large, but 1 to 2 μB too high where those are about 2 μB or less. Plain r²SCAN also gives moments, small or large, to many metals that have no magnetic order."], "caution": "Some of these results are doubtful; see the notes after them.", "structure": {"cell": {"a": 5.808, "c": 2.951}, "sites": [["Fe", "2a", 0, 0, 0], ["Ge", "4f", 0.2805, 0.2805, 0]], "relaxed_in": "r²SCAN", "starting_structure": "a calculated one from the Alexandria database"}, "values": {"magnetic_order": "antiferromagnetic", "kind_of_order_is_decided_in_this_method": true, "net_moment_μB_per_formula_unit": 0.0, "site_moments_μB": {"Fe": [0.79, -0.79]}}, "ground_state": {"method": "r²SCAN", "program": "dft", "energy_above_hull_meV_per_atom": 202}, "notes_on_the_results": {"notes": ["Another structure of this formula, one from the Materials Project in space group I4/mcm, lies 72 meV per atom below the crystal.", "Spins are opposed in all of the Fe–Fe pairs at 2.95 Å. The spins form (001) layers 1.5 Å apart, two up and two down.", "This is the lowest state found from seven collinear starts. With the two compared states relaxed and with the full k-points, this state lies 10.9 meV per Fe below the state without moments."]}}